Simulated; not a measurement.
{"formula": "VBr2", "space_group": "P-3m1", "property": "altermagnetism and spin splitting", "method": {"name": "r²SCAN+U+rVV10 (U = 1 eV on V)", "program": "dft", "known_error": "Its classing of a given order agreed with a second analysis for all 137 antiferromagnets in our tests, so it is as sure as the calculated order and structure."}, "notes": ["These values belong to the calculated collinear order, which may well not be the real one, and another order would have others.", "The remaining notes are on the crystal's structure and ground state.", "A non-collinear magnetic order, of which none was calculated, may be lower.", "In our tests on five chlorides and bromides, the gap in r²SCAN with a U was up to 1.5 eV too narrow.", "r²SCAN+U+rVV10 can choose the wrong magnetic order, or give one to a crystal that really has none."], "caution": "The crystal's structure or ground state is in some doubt; see the notes after the results.", "values": {"is_altermagnet": false, "largest_spin_moment_within_a_sphere_μB": 2.57}, "structure": {"cell": {"a": 3.775, "c": 6.22}, "sites": [["V", "1a", 0, 0, 0], ["Br", "2d", "1/3", "2/3", 0.2415]], "relaxed_in": "r²SCAN+U+rVV10 (U = 1 eV on V)", "starting_structure": "a calculated one from the Materials Project"}, "ground_state": {"method": "r²SCAN+U+rVV10", "program": "dft", "energy_above_hull_meV_per_atom": 0, "magnetic_order": "antiferromagnetic"}, "notes_on_the_results": {"notes": ["In the calculated order, spins are opposed in 2/3 of the V–V pairs at 3.77 Å. The real crystal's pattern can be another.", "It isn't an altermagnet, since a translation takes one spin's atoms to the other's, which makes the two spins' bands the same at every k-point. None of the orders that were searched is one.", "The remaining notes are on the crystal's structure and ground state.", "In its magnetic order, a distortion strains the crystal by up to 0.5% and shifts atoms by up to 0.03 Å, which is averaged out in the structure that is given."]}}